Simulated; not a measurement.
{"formula": "Bi2TeO6", "space_group": "P2_1/c", "property": "electronic permittivity and Born charges", "method": {"name": "HSE06 perturbation theory, with the ions held, on the structure from r²SCAN", "program": "dft", "known_error": "In our tests of HSE06 on 19 crystals without moments, the electronic permittivity was typically 2% from the measured one, and at worst 35% too low."}, "notes": ["Those differ slightly, which adds to the error of any difference between the runs, and can by itself fail a check.", "The indices and the reflectance, at normal incidence, hold well below the gap and above the vibrations, and the polarisability is by Clausius and Mossotti's relation. A single permittivity is a mean over directions, and the single index and the reflectance follow from the mean electronic permittivity. The principal indices are listed lowest first, and the birefringence is their spread.", "Tensors have x along a and y in the plane of a and b, and a Born tensor is that of the atom at its site's listed position, with a row for each direction of the field. An element's sites are numbered in the structure's order.", "The structure's stability wasn't tested in HSE06.", "The values leave out spin–orbit coupling.", "The remaining notes are on the crystal's structure and ground state.", "With spin–orbit coupling a gap in r²SCAN is usually too narrow, so it needn't be nearer the real one than the gap without."], "caution": "Some of these results are doubtful; see the notes after them.", "structure": {"cell": {"a": 5.453, "b": 6.813, "c": 9.426, "beta": 123.48}, "sites": [["Bi", "4e", 0.2901, 0.1055, 0.7693], ["Te", "2a", 0, 0, 0], ["O", "4e", 0.1354, 0.0913, 0.2248], ["O", "4e", 0.2648, 0.7799, 0.0977], ["O", "4e", 0.3117, 0.1455, 0.0067]], "relaxed_in": "r²SCAN", "starting_structure": "a calculated one from the Open Quantum Materials Database"}, "values": {"electronic_permittivity": 3.99, "refractive_index": 2.0, "principal_refractive_indices": [1.958, 1.964, 2.072], "birefringence": 0.114, "reflectance_below_the_gap": 0.111, "electronic_polarisability_Å3_per_formula_unit": 17.4, "electronic_permittivity_tensor": [[4.27, 0, 0.1], [0, 3.83, 0], [0.1, 0, 3.88]], "born_charges_e": [{"site": "Bi", "mean": 4.05, "tensor": [[4.34, 0, 0.1], [0.15, 4.07, -0.87], [0.26, -1.05, 3.74]]}, {"site": "Te", "mean": 4.94, "tensor": [[5.95, -0.86, 0.71], [-0.88, 3.97, 1.29], [-0.2, -0.63, 4.91]]}, {"site": "O1", "mean": -2.21, "tensor": [[-1.99, -0.64, 0.06], [-0.57, -2.75, -0.89], [-0.01, -1.1, -1.87]]}, {"site": "O2", "mean": -2.06, "tensor": [[-2.6, -0.06, -1.12], [0.08, -1.81, 0.13], [-0.75, 0.35, -1.77]]}, {"site": "O3", "mean": -2.26, "tensor": [[-2.73, 0.08, 0.6], [-0.06, -1.48, 0.3], [0.6, 0.15, -2.56]]}]}, "ground_state": {"method": "r²SCAN", "program": "dft", "energy_above_hull_meV_per_atom": 27, "magnetic_order": "none"}, "notes_on_the_results": {"notes": ["The field's k-mesh was a little too coarse. So HSE06's response is corrected by two thirds of the change that r²SCAN shows from that mesh to a converged one, since HSE06's electronic permittivity changed by about that share in our tests. Uncorrected, the mean electronic permittivity is 3.97.", "The remaining notes are on the crystal's structure and ground state.", "The crystal's relaxation moved far from the starting structure.", "The crystal lies 27 meV per atom above another structure of this formula, one from our own calculations in space group P2_1/c too but with its atoms arranged differently.", "Another structure of this formula, one from the Materials Project in space group Cmce, lies 19 meV per atom below the crystal.", "Without spin–orbit coupling, a wide gap in r²SCAN of an oxide of Bi is typically within about 10% of the measured edge of absorption."]}, "run_times": {"this_property": ["HSE06 single point (18 atoms, 12 k-points): 14 s on 16 vCPUs (AMD EPYC).", "HSE06 DFPT permittivity and Born charges with their ground state (18 atoms, 12 k-points): 8.2 min on 16 vCPUs (AMD EPYC).", "r²SCAN DFPT permittivity and Born charges with their ground state (18 atoms, 12 k-points): 46 s on 16 vCPUs (AMD EPYC).", "r²SCAN DFPT permittivity and Born charges with their ground state (18 atoms, 36 k-points, further k-points of its own for the field's response): 15 s on 16 vCPUs (AMD EPYC).", "Together these used 2.5 vCPU-hours."]}}